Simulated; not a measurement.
{"film": "amorphous In–Zn oxide (In:Zn = 5:1)", "defect": "an oxygen vacancy", "method": "Plane-wave PAW DFT in VASP 6.6.1, with the potentials In_d, Ga_d_GW, Zn, O and H, at 450 eV, in a periodic amorphous cell of about 72 metal atoms, made self-consistent at the one k-point (¼, ¼, ¼). Each run begins with a rough one in PBEsol, which in a charged cell gives a BRMIX warning, as it starts from neutral atoms. Every run is a single point at a structure that r²SCAN relaxed in our DFT code, in a cell that a learned potential had quenched. A defect's structure is a minimum from a search about one site. It needn't be the lowest there, nor its charge the stable one. The cell has one defect for about 100 O, and a uniform background cancels any charge. Its O are matched to the perfect film's by the least movement, which also names any vacant site, and a distance from the defect is from the nearest of that site and its H. r²SCAN and LAK are meta-GGAs, and HSE06 is a screened hybrid. A shift is a core electron's binding energy, as XPS sees it, less its element's mean in the perfect cell. An initial-state shift has no hole, and is that of the depth of r²SCAN's 1s level, for the metals too. A shift with the hole comes from the cost in total energy of taking an electron from one atom's O 1s, In 3d, Ga 2p or Zn 2p shell and out of the cell, while the valence electrons relax, without spin, and the atoms and the other core electrons are held. That cost less the 1s level's depth is set against its mean over eight O, or two atoms of that metal, drawn at random from the perfect cell, and the difference is added to the initial-state shift. A defect's cell is aligned with the perfect one on the levels of the half of the atoms that lie furthest from the defect. The atoms described are any hydroxyl's O, the nearest metal to any H on metal and, where electrons are trapped, the nearby metal or pair of metals whose spheres gain most s electrons in r²SCAN. Beside an H, those must also match the metals that hold the electrons in our DFT code. If that leaves no O or no metal, the most changed one is added, which is that within 4 Å whose 1s level the defect moves most, up or down. In, Ga and Zn count as bonded to O within 2.65, 2.35 and 2.5 Å, and to H within 2.45, 2.2 and 2.25, and H to O within 1.3.", "film's_making": "The film is modelled by 7 cubic, periodic and stoichiometric cells of 174 atoms, with no surface and no hydrogen of their own. A learned potential cooled each from a melt, at 30 K/ps from 1,900 to 700 K, at no pressure. Most compositions were cooled more slowly, but those like this one then tend to crystallise. 1 more of this film's cells was dropped for beginning to crystallise. r²SCAN relaxed the cells to zero pressure, though a cube keeps a shear stress of about 1 GPa, and aged them: it put a vacancy (neutral, and +2) or a proton at each O, or a hydride beside each metal atom, relaxed, undid that and relaxed again, and kept any form that was over 0.04 eV lower with no O–O or metal–metal bond. A wider search can still find lower ones. A sputtered or ALD film isn't made so, and its structure may differ.", "known_errors": "An initial-state shift can have the wrong sign beside a defect: in our first 450 or so defects, r²SCAN's hole added 0.4 to 1.0 eV at a hydroxyl, and took 0.3 to 1.0 eV from a metal with trapped electrons, 0.2 ± 0.1 from a hydride's metal and 0.1 ± 0.2 from an O beside a vacancy. Beside a charged defect that was alone, with no free carriers, the shifts would be roughly 0.2 eV higher for each positive charge and lower for each negative one, which can be 100% of them, and that isn't added. The few drawn atoms leave the zero of the shifts with a hole unsure by about 0.04 eV, or 8% of a shift of 0.5 eV. In five defects' cells, a cutoff of 600 eV or four k-points moved r²SCAN's shifts by at most 0.01 eV, or 2% of their mean size. Between gases, such shifts were within about 5% of those of PySCF with all electrons, though each metal had only two or three gases. No larger cell was tried, and no second code has repeated a film.", "lab_check": "Against hydroxyls' measured O 1s shifts in eight crystalline hydroxides and oxyhydroxides, r²SCAN's were 14% (0.16 eV) off on average, mostly too small, which passes our bar of 25%. LAK's and HSE06's were 12% off. In amorphous InGaZnO₄, ZnGa₂O₄ and ZnAl₂O₄, seven separations of O 1s from a metal's line, less the same in that metal's own oxide, were 92% (0.23 eV) off in r²SCAN, which misses that bar, though the sources themselves scatter by 0.1 to 0.3 eV. The shifts of metal–metal bonds in GaSe and InSe had the right sign and were 33% too small, but are too few for a test. No shift at a vacancy or a hydride was checked.", "series": "XPS shifts: oxygen vacancies in amorphous In–Zn oxide (In:Zn = 5:1)", "cell": {"name": "cell 1, site 151", "atoms_with_no_defect": "In60 Zn12 O102", "side_Å": 13.3, "film's_density_g/cm³": 6.63}, "charge": "+2", "metals_about_the_vacant_site_in_the_perfect_film": "In4Zn", "atoms_within_4_Å_of_the_defect_or_described_below,_by_their_numbers_in_this_cell,_xyz_in_Å": "the vacant site: 0.00 0.00 0.00; Zn 68: 0.19 -2.18 -0.43; In 59: 0.77 0.76 -2.20; O 82: -1.43 0.10 -1.99; O 109: 1.14 1.93 1.26; In 57: 1.47 -0.05 2.13; O 86: 0.75 -1.98 1.51; In 49: -2.68 -0.49 -0.21; O 169: 0.83 -1.40 -2.20; In 28: -0.71 2.66 0.49; O 125: -0.12 2.60 -1.55; O 123: -2.57 1.69 -0.15; O 130: -1.70 -2.48 -0.88; O 167: -0.38 -0.13 3.22; O 116: 3.17 0.17 0.91; Zn 69: 2.82 1.89 0.12; O 91: -2.64 -1.70 1.54; Zn 71: -0.92 -1.40 -3.22; O 88: 2.76 1.51 -1.88; In 47: -1.08 -2.11 2.92; O 149: -1.69 2.58 2.35; In 12: -2.27 2.08 -2.39; O 118: 1.44 -3.69 -0.50", "atoms": [{"line": "O 1s of atom 86", "is": "the most changed O within 4 Å", "neighbours_(and_how_many_O_each_metal_has)": "Zn at 2.03 Å (4 O), In at 2.15 Å (5 O), In at 2.28 Å (5 O), In at 2.32 Å (5 O)", "from_the_defect_Å": 2.6, "in_the_perfect_film": "In at 2.15 Å (5 O), In at 2.17 Å (6 O), In at 2.18 Å (5 O), Zn at 2.24 Å (5 O)", "moved_from_there_Å": 0.33, "initial-state_shift_in_r²SCAN_eV": 0.49, "of_which_the_change_from_the_perfect_film_eV": 0.59, "shift_with_the_hole_eV": {"r²SCAN": 0.35, "LAK": 0.36, "HSE06": 0.35}}, {"line": "In 3d of atom 49", "is": "the most changed metal within 4 Å", "neighbours": "O at 2.09, 2.13, 2.18, 2.25 and 2.32 Å; nearest metal Zn at 3.34 Å", "from_the_defect_Å": 2.73, "in_the_perfect_film": "O at 2.14, 2.17, 2.20, 2.20, 2.30 and 2.43 Å; nearest metal Zn at 2.99 Å", "moved_from_there_Å": 0.35, "initial-state_shift_in_r²SCAN_eV": 0.55, "of_which_the_change_from_the_perfect_film_eV": 0.45, "shift_with_the_hole_eV": {"r²SCAN": 0.46, "LAK": 0.47, "HSE06": 0.5}}], "other_atoms_within_4_Å": {"columns": "the atom (and its neighbours), its distance from the defect in Å, its initial-state shift in r²SCAN, and the change in that from the perfect film, in eV", "rows": ["Zn 68 (4 O, was 5 O) 2.23 0.38 0.45", "In 59 (5 O, was 6 O) 2.45 0.28 0.38", "O 82 (In3Zn) 2.45 0.18 0.53", "O 109 (In3Zn) 2.57 0.75 0.39", "In 57 (5 O, was 6 O) 2.59 0.19 0.36", "O 169 (In2Zn2) 2.74 0.44 0.56", "In 28 (5 O, was 6 O) 2.80 0.48 0.21", "O 125 (In4) 3.02 0.62 0.29", "O 123 (In4) 3.08 0.57 0.24", "O 130 (In3Zn) 3.14 0.13 0.19", "O 167 (In3Zn) 3.25 0.20 0.34", "O 116 (In2Zn) 3.30 0.14 0.22", "Zn 69 (4 O) 3.40 0.32 0.14", "O 91 (In3Zn) 3.49 0.12 0.23", "Zn 71 (4 O) 3.63 0.21 0.37", "O 88 (In3Zn) 3.67 0.56 0.20", "In 47 (5 O) 3.77 0.06 0.27", "O 149 (In3Zn) 3.88 0.47 0.14", "In 12 (6 O) 3.90 0.34 0.20", "O 118 (In2Zn2) 4.00 -0.04 0.03"]}, "initial-state_shifts_in_r²SCAN_of_the_cell's_101_O": {"mean_change_from_the_perfect_film_of_the_13_within_4_Å_eV": 0.3, "greatest_eV": {"here": 0.75, "at_the_same_sites_in_the_perfect_film": 0.69}, "number_over_+0.8_eV": {"here": 0, "at_the_same_sites_in_the_perfect_film": 0}}, "rough_addition_to_the_shifts_beside_the_defect_if_it_were_alone,_with_no_background_or_free_carriers,_as_a_point_charge_in_the_film's_calculated_static_permittivity_eV": 0.33, "mean_seconds_for_one_hole_on_16_vCPUs,_with_the_last_two_starting_from_r²SCAN's_orbitals": {"the start in PBEsol": 158, "r²SCAN": 238, "LAK": 374, "HSE06": 1834}, "run_times": ["r²SCAN ground state, with core levels and field gradients, in VASP, 2 runs (173 to 174 atoms): 547 to 740 s each on 16 vCPUs (AMD EPYC, Intel Xeon).", "single points with a core hole in r²SCAN, then LAK, then HSE06, in VASP, 2 runs (173 atoms): 2,205 to 3,004 s each on 16 vCPUs (AMD EPYC).", "LAK ground state, with core levels and field gradients, in VASP (173 atoms): 829 s on 16 vCPUs (AMD EPYC).", "HSE06 ground state, with core levels and field gradients, in VASP (173 atoms): 3,856 s on 16 vCPUs (AMD EPYC)."]}